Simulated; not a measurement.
{"formula": "Y2PtGa", "space_group": "P4/mmm", "property": "optical response and colour of a metal", "method": {"name": "r²SCAN", "program": "dft", "known_error": "In our tests on 21 metals, its reflectance near 633 nm missed the measured one by 4 percentage points in the median, but by 19 to 28 in copper, TiN and AuAl₂, and in an earlier test by 38 in VN."}, "notes": ["The spectrum is that of independent particles, without local fields or spin–orbit coupling. The free electrons' damping isn't calculated, but taken as 0.1 eV. The transitions between bands are smeared by 0.1 eV, and their lifetimes, which would smooth peaks and dips, are left out.", "A reflectance is a flat surface's at normal incidence, and the colour is that of its mirror reflection in daylight. They and ε are means over polarisations. The film is free-standing and has that mean ε, and the sunlight is AM1.5G. The sphere is far smaller than the wavelength, and a value for a range is a mean over photon energy. The dip is the lowest clear local minimum from 390 to 750 nm, and its place is only rough.", "The lowest plasmon is taken as the first energy at which ε₁ rises through zero with an ε₂ under 2, or under 5 if that zero is sharp. The strongest peak of energy loss can lie far higher. Over 8 eV ε₁ often grazes zero, so the plasmon can be many eV wide, and another zero could have counted. Its energy hasn't been tested against measurement."], "values": {"unscreened_plasma_energy_of_free_electrons_eV": 4.35, "least_unscreened_plasma_energy_over_polarisations_eV": 3.65, "polarisation_of_plasmon_and_onset": "across c", "lowest_plasmon_eV": 11.9, "interband_onset_eV": null, "reflectance_percent": {"450 nm": 46, "550 nm": 52, "633 nm": 61, "650 nm": 63}, "permittivity_at_633_nm": {"ε1": -7.5, "ε2": 15}, "dip_in_reflectance": {"wavelength_nm": 410, "reflectance_percent": 41}, "interband_ε2": {"0.5 eV": 47, "0.75 eV": 54, "1 eV": 47, "1.25 eV": 31, "1.5 eV": 28, "2 eV": 14, "3 eV": 9.7, "5 eV": 8.4}, "plasmonic_quality_−ε1/ε2_at_633_nm": 0.5, "colour_CIELAB": {"L*": 78, "a*": 3, "b*": 8, "C*": 8}, "sunlight_absorbed_by_an_opaque_piece_percent": 39, "daylight_through_a_10_nm_film_percent": 32, "width_of_hyperbolic_range_eV": 0.0, "absorption_of_a_small_sphere_in_water_um2_per_um3": {"400 to 700 nm": 21, "700 to 1350 nm": 4.6}, "mean_interband_ε2_from_800_to_2500_nm": 42}, "structure": {"cell": {"a": 3.545, "c": 7.001}, "sites": [["Y", "2g", 0, 0, 0.2396], ["Pt", "1c", 0.5, 0.5, 0], ["Ga", "1d", 0.5, 0.5, 0.5]], "relaxed_in": "r²SCAN", "starting_structure": "a calculated one from the Alexandria database"}, "ground_state": {"method": "r²SCAN", "program": "dft", "energy_above_hull_meV_per_atom": 92, "magnetic_order": "none"}, "notes_on_the_results": {"notes": ["The free electrons' plasma energy is 4.35 eV (4.7 across c and 3.7 along c). The plasmon is given for light polarised across c, where the crystal conducts best. That polarisation's ε₁ first rises through zero at 2.79 eV, but with an ε₂ of 9.5 that is too damped to count as a plasmon. The lowest zero that is sharp, or has little loss, is the plasmon at 11.90 eV.", "Up to 8 eV, the mean ε₂ of the transitions between bands has a local peak of 57 at 0.7 eV. For light polarised across c, the ε₂ of the transitions between bands is already over 1 at 0.3 eV, the lowest energy that is looked at, so no onset is given. A clear window, in which it stays under 1 just above the plasmon, is looked for only where the plasmon lies under 5 eV.", "The absorption of a small sphere of it in water has no strong, clear peak between 0.5 and 5 eV, but rises to 61 μm² per μm³ by 5 eV. The sphere's plasmon needs ε₁ near −3.5 and a small ε₂.", "From 2.79 eV to 3.76 eV, ε₁ is negative for one polarisation and positive for another, and that is the widest of several such stretches. But to count as hyperbolic it has to be larger in size than ε₂ in both, and no such range is 0.05 eV wide. Within that stretch it comes nearest at 2.98 eV, where ε is 1.3 + 9.8i across c and −1.4 + 9.3i along c.", "The remaining notes are on the crystal's structure and ground state.", "Another structure of this formula, one from Alexandria in space group P2_1/m, lies 64 meV per atom below the crystal."]}, "run_times": {"this_property": ["r²SCAN single point with independent-particle optics (4 atoms, 648 k-points, 324-point k-mesh for the optics, 70 bands, k·p interpolation between the k-points): 50 s on 4 vCPUs (Intel Xeon)."]}}